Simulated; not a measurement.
{"formula": "NbRhIr2", "space_group": "P4/mmm", "property": "surface energy and work function", "of": {"face": "(0 0 1)", "terminations": ["NbRh, with 2 Ir at 1.94 Å beneath it as cut", "2 Ir, with NbRh at 1.94 Å beneath it as cut"]}, "method": {"name": "r²SCAN on a slab", "program": "dft", "known_error": "In our r²SCAN tests, work functions were 0.2 eV too low on average and up to 0.7 (37 faces of 16 crystals), and five elements' mean surface energies within 21% of measurement; compounds' are untested."}, "notes": ["The surface stress is rough: in our test on one face of a metal, it went from 0.8 to 1.9 N/m with the mesh and the thickness.", "The cut breaks 26.4 Nb–Ir (2.75 Å) and 26.4 Rh–Ir (2.75 Å) bonds per nm², for the two new faces together.", "The slab's two sides differ, so its energy and stress are their means, and any pair of numbers is in the order of the terminations.", "The slab is bare and stoichiometric. A learned potential (PET-OMat) chose its cut and starting positions, from which r²SCAN relaxed it, with its middle held. A reconstruction may have been missed, and no other thickness was tried.", "The values leave out spin–orbit coupling."], "values": {"mean_surface_energy_J_per_m2": 3.24, "work_function_eV": [4.65, 4.96], "mean_tensile_surface_stress_averaged_over_directions_N_per_m": 3.0, "outer_atoms_move_out_from_slab_middle_A": [{"Nb": -0.08, "Rh": -0.03}, {"Ir": -0.09}]}, "structure": {"cell": {"a": 3.896, "c": 3.873}, "sites": [["Nb", "1a", 0, 0, 0], ["Rh", "1c", 0.5, 0.5, 0], ["Ir", "2e", 0, 0.5, 0.5]], "relaxed_in": "r²SCAN", "starting_structure": "a calculated one from the Alexandria database", "slab": {"atoms": 16, "thickness_A": 15.5, "surface_cell": {"a": 3.9, "b": 3.9, "gamma": 90.0}}}, "ground_state": {"method": "r²SCAN", "program": "dft", "energy_above_hull_meV_per_atom": 3, "magnetic_order": "none"}, "run_times": {"this_property": ["The learned potential PET-OMat, first guess at the structure, which DFT may not use (4 atoms): 10 s on 4 vCPUs (AMD EPYC).", "The learned potential PET-OMat, screening and relaxations of candidate slabs, 3 runs (at most 112 atoms): from 31 s (1 face) to 56 s (13 faces) on 16 vCPUs, summing to 2.0 min.", "r²SCAN relaxation in a fixed cell, 4 runs (cell with vacuum): from 13 s (16 atoms, 100 k-points, 4 steps) to 45 s (32 atoms, 49 k-points, 6 steps) on 16 vCPUs (AMD EPYC), summing to 1.7 min.", "r²SCAN single point, 4 runs: from 12 s (8 atoms, 1,700 k-points) to 52 s (32 atoms, 100 k-points, cell with vacuum) on 16 vCPUs, summing to 2.4 min.", "r²SCAN single point, 4 runs: from 25 s (4 atoms, 3,332 k-points) to 69 s (16 atoms, 196 k-points, cell with vacuum) on 4 vCPUs (Intel Xeon), summing to 3.1 min.", "Together these used 1.9 vCPU-hours.", "These runs were for 4 cuts of its faces together."]}}